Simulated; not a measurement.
{"formula": "SrFeRuO6", "space_group": "P312", "property": "surface energy and band edges", "of": {"face": "(1 1 -2 0)", "termination": "O, with O at 0.09 Å and O at 0.41 Å beneath it as cut"}, "method": {"name": "r²SCAN+U (U = 2.5 eV on Fe) on a slab, with HSE06 for the band edges that are marked so", "program": "dft"}, "notes": ["The cut breaks 4.3 Fe–O (1.85 Å), 4.3 Ru–O (1.93 Å) and 4.3 Sr–O (2.51 Å) bonds per nm², for the two new faces together.", "With a U, the d or f electrons at a face may have several states, and no other was sought.", "The slab is bare and stoichiometric. A learned potential (PET-OMat) chose its cut and starting positions, from which r²SCAN+U relaxed it, with its middle held.", "The remaining notes are on the crystal's structure and ground state.", "r²SCAN+U can choose the wrong magnetic order, or give one to a crystal that really has none."], "caution": "Some of these results are doubtful; see the notes after them.", "structure": {"cell": {"a": 5.055, "c": 5.324}, "sites": [["Sr", "1a", 0, 0, 0], ["Fe", "1d", "1/3", "2/3", 0.5], ["Ru", "1f", "2/3", "1/3", 0.5], ["O", "6l", 0.3749, -0.0121, 0.6965]], "relaxed_in": "r²SCAN+U (U = 2.5 eV on Fe)", "starting_structure": "a calculated one from the Alexandria database", "slab": {"atoms": 126, "thickness_A": 17.7, "surface_cell": {"a": 8.76, "b": 10.65, "gamma": 90.0}}}, "values": {"surface_energy_J_per_m2": null, "ionisation_energy_eV": null, "electron_affinity_eV": null}, "ground_state": {"method": "r²SCAN+U", "program": "dft", "energy_above_hull_meV_per_atom": 74, "magnetic_order": "antiferromagnetic"}, "notes_on_the_results": {"notes": ["The slab, or the cell that it's set against, may not have kept the crystal's state of spins and orbitals. So its figures are unreliable, and none is given as a value.", "The remaining notes are on the crystal's structure and ground state.", "The crystal has moments on Ru, which has no U, and in our tests on such compounds the gap in r²SCAN+U was typically a third of HSE06's.", "The ground state leaves out spin–orbit coupling, which is strong on Ru, and can change or remove the moments, and with them the order and any gap."], "on_the_method": {"known_error": "None applies, since it gives no value."}}, "run_times": {"this_property": ["The learned potential PET-OMat, first guess at the structure, which DFT may not use (18 atoms): 9 s on 4 vCPUs (AMD EPYC).", "The learned potential PET-OMat, screening and relaxations of candidate slabs, 4 runs: from 98 s (at most 96 atoms, 1 face) to 7.0 min (at most 200 atoms, 5 faces) on 16 vCPUs (AMD EPYC), summing to 18 min.", "r²SCAN+U relaxation in a fixed cell, 7 runs (spin-polarised, cell with vacuum): from 4.0 min (72 atoms, 10 k-points, 10 steps) to 15 min (108 atoms, 24 k-points, 7 steps) on 16 vCPUs (AMD EPYC), summing to 60 min.", "r²SCAN+U single point, 16 runs (spin-polarised): from 25 s (18 atoms, 168 k-points) to 31 min (108 atoms, 44 k-points, cell with vacuum) on 16 vCPUs (AMD EPYC), summing to 95 min.", "r²SCAN+U single point with band energies, 3 runs (spin-polarised, cell with vacuum): from 8.1 min (126 atoms, 12 k-points, bands at 14 k-points) to 18 min (108 atoms, 44 k-points, bands at 22 k-points) on 16 vCPUs (AMD EPYC), summing to 42 min.", "r²SCAN+U single point with band energies, 2 runs (18 atoms, bands at 1 k-point, spin-polarised): 11 s (32 k-points) and 20 s (108 k-points) on 4 vCPUs (AMD EPYC).", "HSE06 single point with band energies (18 atoms, 32 k-points, bands at 2 k-points, spin-polarised): 63 s on 16 vCPUs (AMD EPYC).", "HSE06 single point, 3 runs (spin-polarised, cell with vacuum): from 7.2 min (90 atoms, 4 k-points) to 19 min (108 atoms, 4 k-points) on 16 vCPUs, summing to 41 min.", "Together these used 69 vCPU-hours.", "These runs were for 4 cuts of its faces together."]}}